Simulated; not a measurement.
{"formula": "Zn8Se7S", "space_group": "F-43m", "property": "pair of antisites", "of": {"defect": "S and Se on each other's sites", "charge": 0}, "method": {"name": "r²SCAN supercell, relaxed in a fixed cell", "program": "dft", "known_error": "It wasn't checked against measurement; in seven tests a larger cell changed it by up to 0.34 eV, and may change it by more where the two atoms aren't neighbours or leave their sites."}, "notes": ["Two nearby atoms of unlike elements, from among S and Se, were exchanged in a supercell of 64 atoms that repeats every 11.3 Å, and all atoms were relaxed in the fixed cell.", "Only the neutral defect was calculated, though in a crystal with a gap a charged one may cost less.", "An element's sites are numbered in the order in which the structure lists them.", "The remaining notes are on the crystal's structure and ground state.", "The gap in r²SCAN is typically 20 to 30% too narrow, by our tests."], "structure": {"cell": {"a": 11.264}, "sites": [["Zn", "16e", 0.1252, 0.1252, 0.1252], ["Zn", "16e", 0.6216, 0.6216, 0.6216], ["Se", "4a", 0, 0, 0], ["Se", "24g", 0.5006, 0.25, 0.25], ["S", "4b", 0.5, 0.5, 0.5]], "relaxed_in": "r²SCAN", "starting_structure": "an ordered model of a disordered alloy, made by putting other elements into a structure from the Materials Project or the Crystallography Open Database and relaxing it with the learned potential PET-OMat"}, "values": {"energy_to_exchange_two_nearby_atoms_eV": -0.06}, "ground_state": {"method": "r²SCAN", "program": "dft", "energy_above_hull_meV_per_atom": 5, "magnetic_order": "none"}, "notes_on_the_results": {"notes": ["The cheapest pair is S–Se1 (5.63 Å), whose exchange takes −0.06 eV. Since that is below zero, the crystal is lower with some atoms exchanged than in this order.", "The mean distance to the atoms that were nearest to each site goes from 2.37 to 2.46 Å with Se on S's site (4 Zn) and from 2.44 to 2.35 Å with S on Se1's site (4 Zn).", "The crystal's gap in r²SCAN is 1.91 eV, and the swap leaves no level deep in it, and no free electrons or holes.", "A learned potential (PET-OMat) gave DFT its first guesses, and found no other low minimum by pushing the atoms around this pair, leaving aside any in which it goes back. Also relaxed: S–Se2 (3.98 Å), 0.01 eV higher. The relaxation kept any symmetry that the pair has, which may be all that stops its atoms from going back."]}, "run_times": {"this_property": ["The learned potential PET-OMat, relaxations of a supercell with an antisite pair (64 atoms, 2 defect positions): 23 s on 16 vCPUs (AMD EPYC).", "r²SCAN relaxation in a fixed cell, 3 runs (64 atoms, 4 k-points): from 19 s (2 steps) to 22 s (3 steps) on 16 vCPUs (AMD EPYC), summing to 62 s.", "r²SCAN single point, 6 runs (64 atoms): from 27 s (4 k-points, spin-polarised) to 84 s (3×3×3 k-mesh) on 16 vCPUs (AMD EPYC), summing to 4.5 min.", "r²SCAN single point, 2 runs (16 atoms): 9 s (16 k-points) and 19 s (108 k-points) on 4 vCPUs (AMD EPYC).", "Together these used 97 vCPU-minutes.", "Its runs, timed or not, include those on the perfect crystal."]}}